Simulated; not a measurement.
{"formula": "Ca2Pt2As", "space_group": "Immm", "property": "optical response and colour of a metal", "method": {"name": "r²SCAN", "program": "dft", "known_error": "In our tests on 21 metals, its reflectance near 633 nm missed the measured one by 4 percentage points in the median, but by 19 to 28 in copper, TiN and AuAl₂, and in an earlier test by 38 in VN."}, "notes": ["The spectrum is that of independent particles, without local fields or spin–orbit coupling. The free electrons' damping isn't calculated, but taken as 0.1 eV. The transitions between bands are smeared by 0.1 eV, and their lifetimes, which would smooth peaks and dips, are left out.", "A reflectance is a flat surface's at normal incidence, and the colour is that of its mirror reflection in daylight. They and ε are means over polarisations. The film is free-standing and has that mean ε, and the sunlight is AM1.5G. The sphere is far smaller than the wavelength, and a value for a range is a mean over photon energy. The dip is the lowest clear local minimum from 390 to 750 nm, and its place is only rough.", "The lowest plasmon is taken as the first energy at which ε₁ rises through zero with an ε₂ under 2, or under 5 if that zero is sharp. The strongest peak of energy loss can lie far higher. Over 8 eV ε₁ often grazes zero, so the plasmon can be many eV wide, and another zero could have counted. Its energy hasn't been tested against measurement."], "caution": "Some of these results are doubtful; see the notes after them.", "values": {"unscreened_plasma_energy_of_free_electrons_eV": 4.02, "least_unscreened_plasma_energy_over_polarisations_eV": 0.47, "polarisation_of_plasmon_and_onset": "along a", "lowest_plasmon_eV": 11.97, "interband_onset_eV": null, "reflectance_percent": {"450 nm": 36, "550 nm": 50, "633 nm": 56, "650 nm": 57}, "permittivity_at_633_nm": {"ε1": -1.8, "ε2": 16}, "dip_in_reflectance": {"wavelength_nm": 450, "reflectance_percent": 36}, "interband_ε2": {"0.5 eV": 10, "0.75 eV": 7.6, "1 eV": 7.0, "1.25 eV": 10, "1.5 eV": 17, "2 eV": 14, "3 eV": 11, "5 eV": 7.5}, "plasmonic_quality_−ε1/ε2_at_633_nm": 0.11, "colour_CIELAB": {"L*": 76, "a*": 2, "b*": 14, "C*": 15}, "sunlight_absorbed_by_an_opaque_piece_percent": 49, "daylight_through_a_10_nm_film_percent": 38, "width_of_hyperbolic_range_eV": 0.92, "absorption_of_a_small_sphere_in_water_um2_per_um3": {"400 to 700 nm": 18, "700 to 1350 nm": 3.4}, "mean_interband_ε2_from_800_to_2500_nm": 9.6}, "structure": {"cell": {"a": 4.388, "b": 5.517, "c": 8.612}, "sites": [["Ca", "4i", 0, 0, 0.3056], ["Pt", "4g", 0, 0.2571, 0], ["As", "2b", 0, 0.5, 0.5]], "relaxed_in": "r²SCAN", "starting_structure": "a calculated one from the Alexandria database"}, "ground_state": {"method": "r²SCAN", "program": "dft", "energy_above_hull_meV_per_atom": 79, "magnetic_order": "none"}, "notes_on_the_results": {"notes": ["The free electrons' plasma energy is 4.02 eV (6.8 along a, 1.5 along b and 0.5 along c). The plasmon is given for light polarised along a, where the crystal conducts best. That polarisation's ε₁ first rises through zero at 2.86 eV, but with an ε₂ of 6.5 that is too damped to count as a plasmon. The lowest zero that is sharp, or has little loss, is the plasmon at 11.97 eV.", "Up to 8 eV, the mean ε₂ of the transitions between bands has local peaks of 11 at 0.5 eV, 26 at 1.7 eV and 11 at 2.9 eV. For light polarised along a, the ε₂ of the transitions between bands is already over 1 at 0.3 eV, the lowest energy that is looked at, so no onset is given. A clear window, in which it stays under 1 just above the plasmon, is looked for only where the plasmon lies under 5 eV.", "At 633 nm, by axis, ε is −15 + 15i along a, 11 + 19i along b and −1.1 + 14i along c. Depending on the polarisation, it reflects 73% along a, 47% along b and 49% along c, a contrast of 26 points.", "Between 0.5 and 5 eV, a small sphere of it in water absorbs with its most prominent peak at 2.60 eV, where its cross-section for each volume is 26 μm² per μm³ and ε is −3.1 + 5.3i for the polarisation that absorbs most. By 5 eV that cross-section has risen further, to 68. The sphere's plasmon needs ε₁ near −3.5 and a small ε₂.", "From 0.3 eV, the lowest energy that is looked at, to 1.22 eV the crystal is hyperbolic: ε₁ is negative for one polarisation and positive for another, and in both larger in size than ε₂. The loss matters least at 0.60 eV, where ε is −109 + 39i along a, 17 + 7.4i along b and 16 + 0.90i along c. Its upper end is set by the negative ε₁, and just beyond it ε is −15 + 15i along a.", "Its free electrons move almost only along one direction. Such a metal often opens a gap by a Peierls distortion, which needs a larger cell or less symmetry than the relaxation allows."]}, "run_times": {"this_property": ["r²SCAN single point with independent-particle optics (5 atoms, 576 k-points, 288-point k-mesh for the optics, 87 bands, k·p interpolation between the k-points): 63 s on 4 vCPUs (AMD EPYC)."]}}